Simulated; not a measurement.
{"formula": "K2Cr2O7", "space_group": "C2/c", "property": "electronic permittivity and Born charges", "method": {"name": "HSE06 perturbation theory, with the ions held, on the structure from r²SCAN", "program": "dft", "known_error": "In our tests of HSE06 on 19 crystals without moments, the electronic permittivity was typically 2% from the measured one, and at worst 35% too low."}, "notes": ["The indices and the reflectance, at normal incidence, hold well below the gap and above the vibrations, and the polarisability is by Clausius and Mossotti's relation. A single permittivity is a mean over directions, and the single index and the reflectance follow from the mean electronic permittivity. The principal indices are listed lowest first, and the birefringence is their spread.", "Tensors have x along a and y in the plane of a and b, and a Born tensor is that of the atom at its site's listed position, with a row for each direction of the field. An element's sites are numbered in the structure's order.", "The structure's stability wasn't tested in HSE06.", "The remaining notes are on the crystal's structure and ground state.", "In a chromate or an alkali metal's vanadate, the gap in r²SCAN can be too wide, as four were by 15 to 23% in our tests."], "values": {"electronic_permittivity": 2.76, "refractive_index": 1.66, "principal_refractive_indices": [1.62, 1.643, 1.715], "birefringence": 0.094, "reflectance_below_the_gap": 0.062, "electronic_polarisability_Å3_per_formula_unit": 15.6, "electronic_permittivity_tensor": [[2.86, 0, 0.11], [0, 2.63, 0], [0.11, 0, 2.78]], "born_charges_e": [{"site": "K", "mean": 1.35, "tensor": [[1.31, -0.08, -0.11], [-0.17, 1.42, 0], [-0.02, -0.11, 1.33]]}, {"site": "Cr", "mean": 3.1, "tensor": [[3.44, -0.55, 0.46], [0.24, 2.62, 0.17], [0.31, -0.41, 3.23]]}, {"site": "O1", "mean": -1.74, "tensor": [[-2.96, 0, -1.77], [0, -0.59, 0], [-1.66, 0, -1.66]]}, {"site": "O2", "mean": -1.18, "tensor": [[-0.82, -0.27, 0.36], [-0.3, -1.1, 0.7], [0.54, 0.97, -1.62]]}, {"site": "O3", "mean": -1.2, "tensor": [[-1.18, 0.75, 0.68], [0.51, -1.08, -0.56], [0.48, -0.5, -1.33]]}, {"site": "O4", "mean": -1.2, "tensor": [[-1.26, 0.77, -0.51], [0.81, -1.56, 0.51], [-0.49, 0.53, -0.77]]}]}, "measured": ["Measured on K2Cr2O7 (P-1): refractive index 1.738 (at 589 nm, biaxial crystal).", "Measured on K2Cr2O7 (P-1): refractive index 1.738 (at 589 nm)."], "structure": {"cell": {"a": 12.976, "b": 7.369, "c": 7.426, "beta": 91.89}, "sites": [["K", "8f", 0.146, 0.1447, 0.3624], ["Cr", "8f", 0.1033, 0.3264, 0.8684], ["O", "4e", 0, 0.5664, 0.25], ["O", "8f", 0.059, 0.1952, 0.022], ["O", "8f", 0.165, 0.2034, 0.7285], ["O", "8f", 0.1774, 0.5203, 0.4541]], "relaxed_in": "r²SCAN", "starting_structure": "a measured one from the Crystallography Open Database"}, "ground_state": {"method": "r²SCAN", "program": "dft", "energy_above_hull_meV_per_atom": 0, "magnetic_order": "none"}, "run_times": {"this_property": ["HSE06 single point (22 atoms, 9 k-points): 14 s on 16 vCPUs (AMD EPYC).", "HSE06 DFPT permittivity and Born charges with their ground state (22 atoms, 9 k-points, further k-points of its own for the field's response): 72 s on 16 vCPUs (AMD EPYC).", "Together these used 23 vCPU-minutes."]}}